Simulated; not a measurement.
{"formula": "C7H6HgI2N2", "space_group": "P2_1/c", "property": "refractive index and optical absorption", "method": {"name": "r²SCAN+rVV10 by independent particles, moved to HSE06's gap, without excitons, local fields, phonons or spin–orbit coupling", "program": "dft", "known_error": "In our tests on 54 crystals with direct gaps over 1.2 eV, it missed the refractive index measured below the gap by 3% on average, while Abbe numbers were about a quarter too high, and absorption near the edge was often only half the measured."}, "notes": ["Local fields would lower the index and the absorption most for light polarised perpendicular to its chains. If p, d or f levels of Hg and I form a band edge, spin–orbit coupling mixes them, which can brighten a weak or forbidden transition, though not one that parity forbids, and can shrink the spread between polarisations.", "The onsets share the error of HSE06's gap. In our tests on 150 semiconductors to which it gave 1 to 4 eV, HSE06 missed the measured gap by 0.3 eV on average, and was up to about 1 eV too narrow in ionic ones.", "The remaining notes are on the crystal's structure and ground state.", "The gap in r²SCAN+rVV10 is typically 20 to 30% too narrow, by our tests."], "caution": "Some of these results are doubtful; see the notes after them.", "structure": {"cell": {"a": 4.401, "b": 13.037, "c": 18.463, "beta": 96.18}, "sites": [["Hg", "4e", 0.0857, 0.1886, 0.3724], ["C", "4e", 0.0503, 0.6554, 0.9565], ["C", "4e", 0.2292, 0.2339, 0.1119], ["C", "4e", 0.2858, 0.2242, 0.0387], ["C", "4e", 0.3735, 0.1725, 0.1667], ["C", "4e", 0.3657, 0.5894, 0.4275], ["C", "4e", 0.423, 0.6002, 0.3544], ["C", "4e", 0.4903, 0.1508, 0.018], ["N", "4e", 0.0144, 0.1892, 0.6124], ["N", "4e", 0.1086, 0.2045, 0.4977], ["H", "4e", 0.0814, 0.6641, 0.8432], ["H", "4e", 0.2144, 0.5954, 0.9714], ["H", "4e", 0.2033, 0.5318, 0.441], ["H", "4e", 0.3046, 0.5504, 0.3137], ["H", "4e", 0.329, 0.1807, 0.2229], ["H", "4e", 0.4651, 0.6423, 0.5384], ["I", "4e", 0.147, 0.6426, 0.6942], ["I", "4e", 0.4702, 0.5418, 0.139]], "relaxed_in": "r²SCAN+rVV10", "starting_structure": "a measured one from the Crystallography Open Database"}, "values": {"refractive_index_at_long_wavelengths": 1.98, "electronic_permittivity": 3.93, "refractive_index_at_589_nm": 2.07, "refractive_index_at_589_nm_by_polarisation": {"at 10° from c": 2.0, "at 17° from a": 2.05, "along b": 2.15}, "birefringence_at_long_wavelengths": 0.112, "birefringence_at_589_nm": 0.151, "abbe_number": 15, "onset_of_direct_absorption_at_1_per_μm_eV": 3.41, "onset_above_band_gap_eV": 0.23, "onset_of_direct_absorption_at_10_per_μm_eV": 3.97, "direct_absorption_at_589_nm_per_μm": 0, "efficiency_of_an_ideal_solar_cell_0.5_μm_thick_by_direct_absorption_percent": 1.5}, "ground_state": {"method": "r²SCAN+rVV10", "program": "dft", "energy_above_hull_meV_per_atom": 185, "magnetic_order": "none"}, "notes_on_the_results": {"notes": ["Every transition is moved up by 0.69 eV, which makes the least direct gap 3.37 eV, as in HSE06. The band gap in HSE06 is 3.18 eV, and without phonons nothing is absorbed between the two.", "The transition across r²SCAN+rVV10's least direct gap, at Γ, is weak: its Kane energy 2|p|²/m is 0.36 eV, as a mean over polarisations. That is summed over the 4 transitions within about 0.03 eV of the lowest. The first transition at that point whose mean Kane energy is 1 eV or more lies 0.48 eV higher.", "Some polarisation reaches 1 per μm at 3.38 eV, and at 3.81 eV all of them do, a spread of 0.43 eV. The first polarisation lies at 5° from a and the last nearly perpendicular to the ab plane, 89° apart.", "Up to 10 eV, the mean ε₂, smoothed by 0.1 eV, has peaks of 5.0 at 5.0 eV, 3.8 at 6.6 eV, 3.3 at 7.9 eV and 4.1 at 8.8 eV.", "Sunlight (AM1.5G) offers 1.1 mA/cm² above the band gap of 3.18 eV, of which a film 500 nm thick on a mirror, with no reflection at its front, absorbs 0.6 by direct transitions. With only the radiative loss of a perfect absorber with that gap, a film's efficiency would be 1.5%.", "Spin–orbit coupling, which is left out, narrows the least direct gap by 0.16 eV, and may move the onsets by as much."]}, "run_times": {"this_property": ["HSE06 single point with band energies (72 atoms, 6 k-points, bands at 9 k-points): 2.1 min on 32 vCPUs (Intel Xeon).", "r²SCAN+rVV10 single point with independent-particle optics (72 atoms, 20 k-points, 10-point k-mesh for the optics, 417 bands, k·p interpolation between the k-points): 2.6 min on 16 vCPUs (Intel Xeon).", "r²SCAN+rVV10 single point with independent-particle optics (72 atoms, 20 k-points, 1 k-point for the optics, 114 empty bands): 77 s on 16 vCPUs (Intel Xeon).", "Together these used 2.1 vCPU-hours."]}}